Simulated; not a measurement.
{"formula": "Ti2CrIr5", "space_group": "Pbam", "property": "relaxed structure and formation energy", "method": {"name": "r²SCAN", "program": "dft", "known_error": "On magnetic metals in our tests, it missed measured formation enthalpies by 0.08 eV per atom and volumes by 2% on average. Its competing phases and elements may have used any of our builds. Put on one zero, their energies agreed within 0.13 meV per atom in nine of ten, but about one magnetic run in fifty ended in another state."}, "notes": ["A learned potential took the relaxation's first steps, and DFT finished it. No distortion of lower symmetry was looked for, except any that an order of spins or orbitals brings, so the crystal may be unstable against one.", "The values with spin–orbit coupling rest on a further run, with no atom moved and the spins started along c. All the others leave it out.", "The hull is built from a list of measured and predicted phases of these elements, in the same method. Most of those were relaxed by a learned potential and then loosely by DFT, which in a few left the potential's cell as it was.", "In our tests the cohesive energies of 22 transition metals missed by 0.4 eV per atom on average, and a compound carries its elements' errors in proportion.", "The states at the Fermi level are averaged over about 0.1 eV.", "A label such as Ir1 counts that element's sites, in the structure's order.", "The formation energy is relative to ω-Ti (lower in r²SCAN than its usual form), antiferromagnetic bcc Cr and fcc Ir.", "Our list of phases has no other structure of this formula, so none was compared.", "r²SCAN puts the magnetic metals Cr, Fe and Co too low in energy beside many of their compounds, so one that has been made can seem unstable, most of all where that element is among its competing phases. In our tests, the formation energies of CoSb, Co₂P, Zr₂Co, HfCo₂, FeGe, FeSi and Cr₃Si lay about 0.1 to 0.2 eV per atom above measured ones, but those of Pt's alloys with Cr or Fe (CrPt₃, FePt, FePt₃ and Fe₃Pt) lay about as far below.", "r²SCAN can give a metal moments that are too large, or that the real one lacks, and can choose the wrong order."], "caution": "Some of these results are doubtful; see the notes after them.", "values": {"formation_energy_eV_per_atom": -0.708, "energy_above_hull_meV_per_atom": 3, "cohesive_energy_eV_per_atom": 6.77, "band_gap_eV": 0.0, "states_at_fermi_level_per_eV_per_atom": 0.61, "unenhanced_sommerfeld_coefficient_mJ_per_K2_per_mol_of_atoms": 1.45, "density_g_per_cm3": 16.1, "volume_Å3_per_atom": 14.29, "magnetic_order": "ferromagnetic", "kind_of_order_is_decided_in_this_method": false, "net_moment_μB_per_formula_unit": 3.01, "formation_energy_with_spin_orbit_eV_per_atom": -0.703, "band_gap_with_spin_orbit_eV": 0.0, "states_at_fermi_level_with_spin_orbit_per_eV_per_atom": 0.63, "dimensions_of_bonding": 3, "is_polar": false, "nearest_neighbours_Å": {"Cr–Ir": 2.64, "Ti–Ir": 2.66}, "neighbours": {"Ti": "10 Ir at 2.66 to 2.75 Å and 2 Cr at 2.88 Å [cuboctahedron]", "Cr": "8 Ir (4 at 2.64, 2 at 2.69 and 2 at 2.70 Å) and 4 Ti at 2.88 Å [cuboctahedron]", "Ir1": "4 Ti at 2.70 Å, 2 Cr at 2.70 Å and 6 Ir (2 at 2.71 and 4 at 2.77 Å) [cuboctahedron]", "Ir2": "2 Cr at 2.64 Å, 4 Ti (1 at 2.66, 1 at 2.67 and 2 at 2.75 Å) and 6 Ir at 2.77 Å [cuboctahedron]", "Ir3": "4 Ti (2 at 2.68 and 2 at 2.70 Å), 1 Cr at 2.69 Å and 7 Ir (2 at 2.70, 1 at 2.71 and 4 at 2.77 Å) [cuboctahedron]"}, "shortest_distances_of_other_pairs_Å": {"Ti–Ti": 3.69, "Cr–Cr": 3.92}, "lowest_mixture_of_other_formulas": [{"formula": "TiIr3", "space_group": "Pm-3m", "share_of_atoms": 0.625, "formation_energy_eV_per_atom": -0.782, "structure_is_from": "the Materials Project"}, {"formula": "Ti3Ir5", "space_group": "Cmmm", "share_of_atoms": 0.25, "formation_energy_eV_per_atom": -0.89, "structure_is_from": "Alexandria"}, {"formula": "Cr", "share_of_atoms": 0.125}], "energy_above_that_mixture_meV_per_atom": 3}, "structure": {"cell": {"a": 5.408, "b": 10.798, "c": 3.915}, "sites": [["Ti", "4g", 0.2163, 0.3664, 0], ["Cr", "2b", 0, 0, 0.5], ["Ir", "2d", 0, 0.5, 0.5], ["Ir", "4g", 0.2247, 0.1189, 0], ["Ir", "4h", 0.0271, 0.751, 0.5]], "relaxed_in": "r²SCAN", "before_relaxation": {"source": "a calculated one from the Alexandria database", "space_group": "Pbam", "cell": {"a": 5.442, "b": 10.848, "c": 3.928}, "sites": [["Ti", "4g", 0.2172, 0.3671, 0], ["Cr", "2b", 0, 0, 0.5], ["Ir", "2d", 0, 0.5, 0.5], ["Ir", "4g", 0.2233, 0.118, 0], ["Ir", "4h", 0.0283, 0.7524, 0.5]]}}, "notes_on_the_results": {"notes": ["The magnetic order is undecided, since the lowest states are too close to rank with confidence."]}, "run_times": {"relaxation_and_ground_state": ["The learned potential PET-OMat, first guess at the structure, which DFT may not use (16 atoms): 10 s on 4 vCPUs (AMD EPYC).", "r²SCAN single point, 2 runs (16 atoms): 30 s (48 k-points, spin-polarised) and 34 s (192 k-points, light settings) on 4 vCPUs (Intel Xeon).", "r²SCAN single point, 14 runs (spin-polarised): from 19 s (16 atoms, 192 k-points, light settings) to 3.0 min (32 atoms, 220 k-points) on 16 vCPUs, summing to 13 min.", "r²SCAN relaxation, 3 runs (spin-polarised): from 40 s (16 atoms, 180 k-points, 6 steps) to 1.7 min (16 atoms, 440 k-points, 5 steps) on 16 vCPUs (Intel Xeon), summing to 4.0 min.", "r²SCAN single point with band energies (16 atoms, 440 k-points, bands at 195 k-points, spin-polarised): 65 s on 16 vCPUs (Intel Xeon).", "r²SCAN single point with density of states (16 atoms, 108 k-points, 864-point k-mesh for the density of states, spin-polarised): 47 s on 16 vCPUs (Intel Xeon).", "r²SCAN+SOC single point with density of states (16 atoms, 108 k-points, 864-point k-mesh for the density of states): 3.5 min on 16 vCPUs (Intel Xeon).", "Together these used 6.1 vCPU-hours."]}}